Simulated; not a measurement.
{"formula": "BaYAuTe3", "space_group": "Cmcm", "property": "spin–orbit splittings at the band edges", "method": {"name": "r²SCAN with spin–orbit coupling", "program": "dft", "known_error": "In our tests on 11 semiconductors with no atom heavier than tellurium, r²SCAN's split-off energies were typically 5% under the measured ones (in Carrier and Wei, arXiv:cond-mat/0403409), while its gaps are usually too narrow, and its spin splittings have had only one test against measurement (Sakano et al., arXiv:1205.3005)."}, "notes": ["The bands, and so the gap, were made self-consistent with spin–orbit coupling, with no atom moved.", "The crystal has an inversion, which with time reversal keeps every level twofold, so no band's spins are split.", "Coordinates of k are in the reciprocal axes of the conventional cell.", "The remaining notes are on the crystal's structure and ground state.", "Without spin–orbit coupling, a narrow gap in r²SCAN+rVV10 of a compound of Sb, Te, Hg or Tl can be too wide as well as too narrow.", "With spin–orbit coupling a gap in r²SCAN+rVV10 is usually too narrow, so it needn't be nearer the real one than the gap without."], "caution": "Some of these results are doubtful; see the notes after them.", "structure": {"cell": {"a": 4.456, "b": 14.927, "c": 11.406}, "sites": [["Ba", "4c", 0, 0.2424, 0.25], ["Y", "4a", 0, 0, 0], ["Au", "4c", 0, 0.5359, 0.25], ["Te", "4c", 0, 0.9213, 0.25], ["Te", "8f", 0, 0.3597, 0.5506]], "relaxed_in": "r²SCAN+rVV10", "starting_structure": "a calculated one from the Alexandria database"}, "values": {"r²SCAN_gap_without_the_coupling_eV": 0.89, "r²SCAN_gap_with_the_coupling_eV": 0.71, "valence_top_at": "Γ", "conduction_bottom_at": "zone-boundary point k = (0, 1, 0)", "valence_spin_splitting_meV": 0, "valence_spin_splitting_coefficient_α_eV_Å": 0, "conduction_spin_splitting_meV": 0, "conduction_spin_splitting_coefficient_α_eV_Å": 0}, "ground_state": {"method": "r²SCAN+rVV10", "program": "dft", "energy_above_hull_meV_per_atom": 0, "magnetic_order": "none"}, "notes_on_the_results": {"notes": ["Without the coupling, the valence edge at Γ has three levels within 406 meV. With it, the second pair of levels there lies 229 meV lower than the first, and the third 816 meV lower. The closest fit to one threefold level has a split-off energy of 634 meV. That doesn't count as a value, since levels so far apart may be unrelated, and fit by chance.", "Without the coupling, the conduction edge isn't a threefold level that lies clear of the other bands, so it gets no split-off energy."]}, "run_times": {"this_property": ["r²SCAN single point, 2 runs (12 atoms): 13 s (24 k-points) and 22 s (120 k-points) on 4 vCPUs (AMD EPYC).", "r²SCAN single point with band energies (12 atoms, 81 k-points, bands at 82 k-points): 17 s on 16 vCPUs (AMD EPYC).", "r²SCAN single point with band energies (12 atoms, 81 k-points, bands at 16 k-points): 22 s on 4 vCPUs (AMD EPYC).", "r²SCAN+SOC single point with band energies (12 atoms, 48 k-points, with a search for the band edges over many further k-points): 26 s on 16 vCPUs (AMD EPYC).", "Together these used 15 vCPU-minutes."]}}